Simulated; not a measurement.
{"formula": "PdN2F3", "space_group": "C2/m", "property": "Bader charges", "method": {"name": "r²SCAN+rVV10, with Bader's analysis of the density", "program": "our DFT code", "known_error": "In our tests on over 100 crystals, our DFT code's and VASP's mean charges of an element differed by 0.01 e in the median, and by about 0.3 e at most, in perchlorates, where our DFT code's match a calculation with all the electrons."}, "notes": ["Sites are numbered by element in the order of the structure's list, and are given only where an element's atoms differ by 0.05 e or more.", "A Bader charge is not an oxidation state: in a salt it's usually smaller, and in an alloy it also counts how the atoms share the space.", "Our own script averages the atoms' charges, and gives any maximum of the density on a bond between two like atoms of a non-metal or metalloid to those atoms.", "The remaining notes are on the crystal's structure and ground state.", "Without a U, the gap in r²SCAN+rVV10 of a compound with moments on an open d shell can be several times too narrow.", "r²SCAN+rVV10 can choose the wrong magnetic order, or give one to a crystal that really has none."], "values": {"mean_charges_e": {"Pd": 1.61, "N": 0.05, "F": -0.57}, "charges_of_unlike_sites_e": {"N1": -0.09, "N2": 0.19, "F1": -0.57, "F2": -0.53, "F3": -0.61}, "mean_basin_volumes_Å3": {"Pd": 12.1, "N": 14.1, "F": 14.9}}, "structure": {"cell": {"a": 11.88, "b": 4.107, "c": 7.841, "beta": 115.25}, "sites": [["Pd", "4i", 0.114, 0, 0.1948], ["N", "4i", 0.306, 0, 0.2814], ["N", "4i", 0.4047, 0, 0.3118], ["F", "4i", 0.08, 0, 0.9237], ["F", "4i", 0.1328, 0, 0.4442], ["F", "4i", 0.3858, 0, 0.8142]], "relaxed_in": "r²SCAN+rVV10", "starting_structure": "a calculated one from the Alexandria database"}, "ground_state": {"method": "r²SCAN+rVV10", "program": "our DFT code", "energy_above_hull_meV_per_atom": 111, "magnetic_order": "antiferromagnetic"}, "notes_on_the_results": {"notes": ["The remaining notes are on the crystal's structure and ground state.", "The crystal's relaxation began in space group P-1 with 12 atoms in the primitive cell, and ended within 0.03 Å of the higher symmetry of space group C2/m."]}, "run_times": {"this_property": ["Our DFT code, r²SCAN+rVV10 single point with Bader charges (24 atoms, 144 k-points, spin-polarised): 74 s on 16 vCPUs (AMD EPYC)."]}}